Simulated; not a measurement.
{"material": "amorphous Zr₅₀La₃₀Hf₂₀ oxide", "nominal_atomic_percent": {"Hf": 7.02, "La": 10.53, "O": 64.91, "Zr": 17.54}, "how_its_cells_were_made": "The learned potential PET-MAD-S 1.6 cooled 6 melts of about 98 atoms (starting temperature 4000 to 4500 K) at 87 to 98 K/ps, with its pressure corrected to DFT's, to 45% of their starting temperature, and then to 300 K in a few ps. VASP, in r²SCAN+rVV10 without spin, then relaxed each glass's atoms and volume at 0 K. Springs kept the hot anions from pairing. So fast a quench leaves more disorder than a real glass has, and the composition may really crystallise or unmix.", "cells": 6, "density": {"method": "The volume that VASP's r²SCAN+rVV10 gave after the learned potential's quench.", "known_error": "It was 4% from the measured density (root mean square) in 45 oxide glasses and dense films.", "g_per_cm3": 6.52}, "thermal_conductivity": {"method": "Calculated by the harmonic theory of Allen and Feldman, in r²SCAN+rVV10 without spin, by our plane-wave PAW DFT code. That relaxed each cell's atoms again at its volume, to 0.003 eV/Å, and found its force constants by perturbation theory, at 500 eV and Γ. They were interpolated to 4×4×4 wavevectors, with the long-ranged forces of the Born charges. A mode's diffusivity sums its couplings to the others by the heat flux, and we gave that sum's delta function a Gaussian's standard deviation of 0.99 to 1.1 meV, which is four spacings of the lower half of the modes. The modes have Bose–Einstein statistics, and the structure is frozen at every temperature. Anharmonicity, the long free paths of sound waves, any electrons' heat and a film's interfaces are left out.", "known_error": "It usually reads low, and it failed its check on films. For about 55 bulk oxide glasses at room temperature, it gave a median 0.8 of the measured value, and 0.65 to 1.1 for eight in ten. About a quarter of those were measured as diffusivities, which we multiplied by our own heat capacities. For 19 oxide and nitride films the median was 0.8 too, but that range was 0.5 to 1.6, and it predicted the changes between one laboratory's films no better than assuming none. In–Zn and In–Ga–Zn oxides read 0.45 to 0.75, and no oxide of Hf or Zr could be checked. Other temperatures are nearly unchecked, and the cold values can be much lower still, as Si₃N₄'s was at 100 K.", "numerical_tests": "In tests on three to fourteen oxide cells each, other k-points, a higher cutoff or HSE06 moved the value at 300 K by under 2%. Twice the atoms moved Al₂O₃'s by 2%, and SiO₂'s by −1 ± 8%. VASP's force constants, with our own sum, agreed within 3% in two cells.", "at_300_k_w_per_m_k": 0.848, "its_standard_error_over_the_cells": 0.02, "by_cell_at_300_k_w_per_m_k": {"1": 0.853, "2": 0.819, "3": 0.875, "4": 0.895, "5": 0.79, "6": 0.857}, "thermal_diffusivity_at_300_k_mm2_per_s": 0.355, "by_temperature_w_per_m_k": {"100 K": 0.429, "150 K": 0.595, "200 K": 0.712, "250 K": 0.792, "300 K": 0.848, "400 K": 0.915, "500 K": 0.951, "600 K": 0.973}}, "minimum_thermal_conductivity": {"method": "Cahill and Pohl's formula, for comparison, with the speeds of sound from Voigt's averages of VASP's r²SCAN+rVV10 elastic constants. For those a learned potential proposed how the ions follow a strain.", "known_error": "For about 75 oxides and nitrides, the value at 300 K was a median 1.0 times the measured one, and 0.7 to 1.6 for eight in ten. Such cells' Young's moduli average about a fifth under the measured ones, so the speeds are probably a tenth low.", "longitudinal_and_transverse_speeds_km_per_s": [5.08, 2.57], "at_300_k_w_per_m_k": 0.89, "at_high_temperature_w_per_m_k": 1.0}, "thermodynamics": {"method": "Our harmonic sums over the same r²SCAN+rVV10 modes of our DFT code, at constant volume.", "known_error": "They weren't checked against measurements. They leave out anharmonicity, expansion, the glass transition and the configurational entropy.", "heat_capacity_j_per_g_k": {"100 K": 0.158, "150 K": 0.236, "200 K": 0.295, "250 K": 0.337, "300 K": 0.366, "400 K": 0.403, "500 K": 0.423, "600 K": 0.435}, "vibrational_entropy_at_300_k_j_per_k_and_mole_of_atoms": 21.4, "zero_point_energy_mev_per_atom": 62.4}, "vibrations": {"method": "Our sums over the same harmonic r²SCAN+rVV10 modes and Allen–Feldman diffusivities of our DFT code, with the cells pooled. A participation ratio is 1 where all atoms share a mode's energy equally.", "known_error": "They weren't checked against measurements. In four cells of various glasses, VASP's wavenumbers agreed within about 5 cm⁻¹ (root mean square). So small a cell describes the lowest band poorly, and overstates a localised mode's participation ratio.", "columns": ["per cent of the modes", "their mean diffusivity in mm²/s", "per cent of the conductivity at 300 K", "their mean participation ratio at Γ", "per cent of the infrared intensity at Γ, by the Born charges of every cell"], "by_wavenumber_per_cm": {"0 to 50": [2.1, 0.822, 6.1, 0.16, 0.3], "50 to 100": [8.1, 0.498, 14.3, 0.23, 1.3], "100 to 150": [10.5, 0.415, 15.2, 0.29, 2.4], "150 to 200": [9.2, 0.369, 11.5, 0.37, 5.5], "200 to 250": [9.1, 0.31, 9.2, 0.4, 9.1], "250 to 300": [9.1, 0.302, 8.5, 0.4, 14.7], "300 to 350": [7.9, 0.318, 7.4, 0.4, 16.2], "350 to 400": [7.6, 0.33, 7.0, 0.38, 14.7], "400 to 450": [7.5, 0.315, 6.1, 0.36, 12.3], "450 to 500": [7.4, 0.299, 5.3, 0.33, 8.8], "500 to 550": [6.3, 0.278, 3.8, 0.31, 6.1], "550 to 600": [4.4, 0.257, 2.2, 0.27, 3.5], "600 to 650": [3.1, 0.249, 1.4, 0.29, 2.0], "650 to 700": [3.5, 0.236, 1.3, 0.25, 1.3], "700 to 750": [2.7, 0.181, 0.7, 0.17, 1.2], "750 to 800": [1.3, 0.083, 0.1, 0.08, 0.6], "800 to 850": [0.2, 0.046, 0.0, 0.03, 0.2]}}, "dielectric_response": {"method": "Perturbation theory in r²SCAN+rVV10 by our DFT code, on a shifted 2×2×2 mesh, with the ions' part from the harmonic modes at Γ. One soft mode can dominate that part in a cell, so these are medians over every cell.", "known_error": "These weren't themselves checked against measurements. In 356 oxide cells both constants were a median 2% above those of a method in VASP, whose static constant erred by about 25% against measured oxides. That one was 1.6 to 1.8 times too high for five of nine films with much La or Zr, and only 0.4 to 0.6 of the four highest measured constants, those of Nb₂O₅, SrTa₂O₆, LaLuO₃ and a bismuth borate.", "electronic_dielectric_constant": 4.49, "static_dielectric_constant": 25.9, "mean_born_charges_e": {"Hf": 5.04, "La": 4.29, "O": -2.59, "Zr": 5.03}}, "run_times": ["r²SCAN+rVV10 relaxation, perturbation theory with a field and Allen–Feldman sums in our DFT code, 6 runs (97 to 102 atoms): 609 to 749 s each on 16 vCPUs (AMD EPYC)."]}